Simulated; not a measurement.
{"formula": "CeSn3", "space_group": "Pm-3m", "property": "relaxed structure and ground state", "method": {"name": "BEEF-vdW", "program": "VASP 6.6.1", "in_general": "The crystal is relaxed with density functional theory in VASP, a plane-wave PAW code, using BEEF-vdW, a nonlocal van der Waals functional that was trained on molecules, solids and surfaces, with spin. DFT starts from a learned potential's guess (PET-MAD or PET-OMat) where that lies near the starting structure, and from the starting structure too where the guess goes far. A few collinear magnetic orders are tried wherever a moment survives, and the relaxation keeps the starting symmetry unless such an order lowers it. All this is at 0 K, for perfectly ordered crystals, without zero-point energy, spin–orbit coupling or a Hubbard U. VASP gives the energies, forces and stresses, and our own optimiser moves the atoms and the cell, with the stress corrected for the finite cutoff."}, "notes": ["Ce's 4f electrons are in the valence. Functionals often place such levels poorly, and we haven't tested BEEF-vdW on them."], "values": {"volume_Å3_per_atom": 27.23, "density_g_per_cm3": 7.57, "formation_energy_eV_per_atom": -0.535, "band_gap_eV": 0.0, "magnetic_order": "antiferromagnetic", "net_spin_moment_μB_per_formula_unit": 0.0, "largest_atomic_spin_moment_μB": 1.0}, "structure": {"cell": {"a": 4.776}, "sites": [["Ce", "1a", 0, 0, 0], ["Sn", "3c", 0, 0.5, 0.5]], "relaxed_in": "BEEF-vdW", "starting_structure": "a measured one from the Crystallography Open Database", "before_relaxation": {"space_group": "Pm-3m", "cell": {"a": 4.711}, "sites": [["Ce", "1a", 0, 0, 0], ["Sn", "3c", 0, 0.5, 0.5]]}}, "measured": ["Measured at an unlisted temperature: a = 4.711 Å (Wyckoff, The Structure of Crystals, supplement to the second edition, 1935; COD 5910151). Cells that old were often given in kX units, and so may be 0.2% too short. The relaxed volume is 4.2% larger."], "notes_on_the_results": {"notes": ["Relaxed CeSn₃: space group Pm-3m, 4 atoms in the primitive cell, 27.23 Å³ per atom, 7.57 g/cm³", "Neighbours: Ce has 12 Sn at 3.38 Å [cuboctahedron]. Sn has 4 Ce at 3.38 Å and 8 Sn at 3.38 Å [cuboctahedron].", "Formation energy: −0.535 eV per atom, from fcc Ce (space group Fm-3m) and grey Sn (space group Fd-3m).", "Magnetism: antiferromagnetic, with no net moment. Spins are opposed in all of the Ce–Ce pairs at 4.78 Å and in none at 6.75 Å. The spins form alternating (111) layers, 2.8 Å apart. The moments within atomic spheres, whose radii are about 0.4 of each atom's shortest bond and so grow with it, are Ce ±1.00 μB.", "This is the lowest state found from six collinear starts. On the structure relaxed from parallel spins, rougher runs with fewer k-points give the states these energies in meV per Ce, by the share of Ce–Ce pairs that are opposed: parallel, 0; this order (all at 4.78 Å), +2.8; 5/6 at 4.78 Å, +12.9; 2/3 at 4.78 Å, +21. With the full k-points, and relaxed only where that promised a gain, this state lies 22 meV per Ce below parallel spins. Relaxing this order promised next to no gain, so its structure is the one to which the parallel start relaxed. The list leaves out further states, from +37 up.", "Band gap (BEEF-vdW): none, so it is a metal. The density of states at the Fermi level, averaged over about 0.1 eV, is 1.08 per eV per atom."]}, "run_times": {"this_calculation": ["VASP, BEEF-vdW single point, 7 runs: from 29 s (4 atoms, 256 k-points, light settings) to 6.9 min (8 atoms, 8×8×8 k-mesh, spin-polarised) on 16 vCPUs, summing to 21 min.", "VASP, BEEF-vdW single point (16 atoms, 64 k-points, spin-polarised, light settings): 5.1 min on 32 vCPUs (AMD EPYC).", "The learned potential PET-OMat, finite-difference Hessian to precondition DFT's relaxation, 3 runs (4 atoms): 7 to 8 s each on 4 vCPUs (AMD EPYC), summing to 23 s.", "VASP, BEEF-vdW relaxation, 3 runs (4 atoms, spin-polarised, 3 steps): from 1.8 min (256 k-points) to 6.5 min (1,024 k-points) on 16 vCPUs, summing to 12 min.", "VASP, BEEF-vdW single point with band energies (8 atoms, 8×8×8 k-mesh, bands at 29 k-points, spin-polarised): 8.5 min on 16 vCPUs (AMD EPYC).", "Together these used 14 vCPU-hours."]}}